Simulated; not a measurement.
{"formula": "Ba5SrO6", "space_group": "C2/m", "property": "surface energy and band edges", "of": {"face": "(0 1 0)", "termination": "Ba2O2, with BaSrO2 at 1.90 Å beneath it as cut"}, "method": {"name": "r²SCAN on a slab, with HSE06 for the band edges that are marked so", "program": "dft", "known_error": "In our tests on ten faces, ionisation energies were on average 0.4 eV off in HSE06 and 0.8 in r²SCAN, and up to 1.1 and 1.7 too low (MgO), and seven faces' affinities 0.3 and 0.4 eV off on average, and up to 0.9 and 1.2; the surface energy is untested."}, "notes": ["The band edges are the crystal's own, and leave out the face's states in the gap.", "The cut breaks 18.8 Ba–O (2.75 to 2.85 Å) bonds per nm², for the two new faces together.", "The slab is bare and stoichiometric. A learned potential (PET-OMat) chose its cut and starting positions, from which r²SCAN relaxed it, with its middle held. A reconstruction may have been missed.", "The remaining notes are on the crystal's structure and ground state.", "The gap in r²SCAN is typically 20 to 30% too narrow, by our tests."], "caution": "Some of these results are doubtful; see the notes after them.", "values": {"surface_energy_J_per_m2": 0.83, "ionisation_energy_eV": 2.85, "electron_affinity_eV": 0.33, "ionisation_energy_hse06_eV": 3.44, "electron_affinity_hse06_eV": -0.04, "gap_at_face_eV": 2.0, "filled_surface_states_above_valence_top_eV": 0.14, "empty_surface_states_below_conduction_bottom_eV": 0.38, "tensile_surface_stress_averaged_over_directions_N_per_m": 1.1, "outer_atoms_move_out_from_slab_middle_A": {"O": -0.26, "Ba": -0.05}}, "structure": {"cell": {"a": 6.717, "b": 11.636, "c": 6.706, "beta": 109.49}, "sites": [["Ba", "2a", 0, 0, 0], ["Ba", "4g", 0, 0.3355, 0], ["Ba", "4h", 0, 0.1672, 0.5], ["Sr", "2d", 0, 0.5, 0.5], ["O", "4i", 0.2611, 0, 0.7452], ["O", "8j", 0.2415, 0.3398, 0.7439]], "relaxed_in": "r²SCAN", "starting_structure": "a calculated one from the Alexandria database", "slab": {"atoms": 36, "thickness_A": 17.5, "surface_cell": {"a": 6.71, "b": 6.72, "gamma": 109.5}}}, "ground_state": {"method": "r²SCAN", "program": "dft", "energy_above_hull_meV_per_atom": 13, "magnetic_order": "none"}, "notes_on_the_results": {"notes": ["The lowest of the face's empty states lies only 0.72 eV under the vacuum level, and so may reach well outside the face.", "The surface stress isn't converged with thickness: a thinner slab gives 0.9 N/m."]}, "run_times": {"this_property": ["The learned potential PET-OMat, first guess at the structure, which DFT may not use (12 atoms): 11 s on 4 vCPUs (AMD EPYC).", "The learned potential PET-OMat, screening and relaxations of candidate slabs, 3 runs (at most 128 atoms): from 35 s (1 face) to 3.4 min (17 faces) on 16 vCPUs, summing to 4.6 min.", "r²SCAN relaxation in a fixed cell, 5 runs (cell with vacuum): from 13 s (24 atoms, 9 k-points, 5 steps) to 37 s (72 atoms, 4 k-points, 5 steps) on 16 vCPUs (AMD EPYC), summing to 2.3 min.", "r²SCAN single point, 5 runs (cell with vacuum): from 13 s (48 atoms, 4 k-points) to 29 s (72 atoms, 6 k-points) on 16 vCPUs (AMD EPYC), summing to 1.7 min.", "r²SCAN single point, 4 runs: from 9 s (12 atoms, 45 k-points) to 37 s (36 atoms, 9 k-points, cell with vacuum) on 4 vCPUs (AMD EPYC), summing to 80 s.", "r²SCAN single point, 3 runs: from 11 s (12 atoms, 54 k-points) to 38 s (48 atoms, 6 k-points, cell with vacuum) on 4 vCPUs (Intel Xeon), summing to 62 s.", "r²SCAN single point with band energies, 3 runs (cell with vacuum): from 27 s (36 atoms, 9 k-points, bands at 20 k-points) to 81 s (72 atoms, 6 k-points, bands at 17 k-points) on 16 vCPUs (AMD EPYC), summing to 3.1 min.", "r²SCAN single point with band energies, 2 runs (12 atoms, bands at 1 k-point): 10 s (3×3×3 k-mesh) and 12 s (36 k-points) on 4 vCPUs (AMD EPYC).", "HSE06 single point with band energies (12 atoms, 36 k-points, bands at 1 k-point): 10 s on 16 vCPUs (AMD EPYC).", "HSE06 single point, 3 runs (4 k-points, cell with vacuum): from 15 s (24 atoms) to 3.8 min (48 atoms) on 16 vCPUs (AMD EPYC), summing to 5.5 min.", "r²SCAN relaxation in a fixed cell (48 atoms, 4 k-points, cell with vacuum, 5 steps): 55 s on 4 vCPUs (Intel Xeon).", "Together these used 4.9 vCPU-hours.", "These runs were for 3 cuts of its faces together."]}}